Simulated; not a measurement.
{"formula": "PdGa", "space_group": "P2_13", "property": "sound speeds, the Debye temperature, and rough estimates of the thermal conductivity", "method": {"name": "Christoffel's equation for sound, starting from the crystal as relaxed in rev-vdW-DF2", "program": "VASP 6.6.1", "run_in": "rev-vdW-DF2", "by_quantity": ["Debye temperature, longitudinal speed of sound, transverse speed of sound: rev-vdW-DF2, from the elastic constants"], "in_general": "The elastic constants, from strained cells in the ground state's own method, give the speeds and the Debye temperature. Cahill's model gives the conductivity of a glass, and Slack's formula a rough one for the crystal, with no scattering calculated and the anharmonicity guessed from Poisson's ratio. In our test on 51 measured crystals, with r²SCAN's elastic constants, Slack's was typically off by a factor of 2.6, either way. The ground state's own program gives the stresses. Our own scripts fit the elastic constants to them, and apply the published formulas."}, "structure": {"cell": {"a": 4.932}, "sites": [["Pd", "4a", 0.3579, 0.3579, 0.3579], ["Ga", "4a", 0.6571, 0.6571, 0.6571]], "relaxed_in": "rev-vdW-DF2", "starting_structure": "a measured one from the Crystallography Open Database"}, "values": {"longitudinal_sound_speed_of_a_polycrystal_in_km/s": 4.59, "shear_sound_speed_of_a_polycrystal_in_km/s": 2.32, "Debye_mean_of_the_sound_speeds_in_km/s": 2.6, "highest_sound_speed_in_any_direction_in_km/s": 4.63, "lowest_sound_speed_in_any_direction_in_km/s": 2.28, "acoustic_impedance_of_a_polycrystal_in_MRayl": 44.8, "Debye_temperature_from_the_elastic_constants_in_K": 313, "least_lattice_thermal_conductivity_at_300_K_by_Cahill's_model_in_W/(m_K)": 0.78, "lattice_thermal_conductivity_at_300_K_by_Slack's_formula_in_W/(m_K)": null}, "notes_on_the_results": {"notes": ["Sound, from the elastic constants by VASP's rev-vdW-DF2: in a polycrystal 4.59 km/s lengthwise and 2.32 in shear, from a bulk modulus of 136 GPa, a shear modulus of 52.3 GPa and a density of 9.75 g/cm³. Its acoustic impedance is 44.8 MRayl.", "The three waves' speeds in km/s are 4.63, 2.28 and 2.28 along a. Over all directions they range from 2.28 to 4.63.", "Debye temperature: 313 K, from a mean speed of 2.60 km/s, which is over the single crystal's directions and weights the slowest waves most.", "Cahill's model gives 0.78 W/(m K) at 300 K for the conductivity that its lattice would have as a glass, which is roughly the least that it could have.", "In rev-vdW-DF2 it is a metal, whose electrons carry and scatter heat, so Slack's estimate is left out."]}, "run_times": {"this_calculation": ["The learned potential PET-OMat, finite-difference Hessian to precondition DFT's relaxation, 2 runs (8 atoms): 11 s each on 4 vCPUs (AMD EPYC).", "VASP, rev-vdW-DF2 relaxation in a fixed cell for the elastic constants, 2 runs (8 atoms, 14×14×14 k-mesh): 62 min (3 steps) and 91 min (4 steps) on 16 vCPUs (AMD EPYC).", "Together these used 41 vCPU-hours."]}}